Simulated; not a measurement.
{"formula": "Tm6UO12", "space_group": "R-3", "property": "point defect", "of": {"defect": "Nd on Tm's site"}, "method": {"name": "r²SCAN supercell at one k-point, searched from several starting structures in PBEsol, corrected for its size, and set against HSE06's band edges, with the 4f electrons of Nd held in the core, as many as Nd³⁺ has", "program": "VASP 6.6.1, with our DFT code for the band edges and the permittivity, and pydefect 0.10.1 for the correction", "known_error": "This sort of defect wasn't checked systematically, but donors' levels deeper than 0.1 eV were 0.4 eV from measured ones on average, and anion vacancies' 0.6 eV; any level at which the 4f shell of Nd gains or loses an electron is missing, and so is any charge that needs one; formation energies were 0.5 eV off for Schottky and Frenkel pairs, nearly all in halides, and a like calculation of neutral oxygen vacancies was 0.8 eV off."}, "notes": ["Charges from +2 to −2 were calculated, in a supercell of 76 atoms whose images lie 9.8 Å apart. There, at one mean-value k-point, away from Γ, VASP relaxed 16 defect structures with PBEsol, and then, with r²SCAN, the best at each charge that the defect held. A relaxation stops, often at its first step in the second functional, once it is predicted to gain under 4 meV more in the first or 8 meV in the second, and that gain is counted. One that runs out of steps may have up to 50 meV left. The size correction (after Kumagai and Oba) uses a static permittivity of 13.9 to 15.1 by axis.", "An electron that might trap itself beside it wasn't sought. Only the nearest neighbours are listed, so longer bonds may be left out.", "The remaining notes are on the crystal's structure and ground state.", "Tm is calculated as trivalent, with its 4f electrons held in the core, so their moment and levels are left out. Its PAW file is pslibrary's, regenerated with an added f projector that was set by agreement with VASP.", "Tm's empty 4f level may really lie below the conduction band, and narrow the gap.", "Where empty 5f levels set the gap, that in r²SCAN can be far narrower than a hybrid functional's, and we haven't tested it against measurement.", "With spin–orbit coupling a gap in r²SCAN is usually too narrow, so it needn't be nearer the real one than the gap without.", "The ground state's values with spin–orbit coupling are our DFT code's without it, plus the changes that VASP finds in r²SCAN, since our DFT code can't add it with our PAW files that hold 4f electrons in the core."], "caution": "Some of these results are doubtful; see the notes after them.", "values": {"stable_charges": null, "transition_levels": null, "formation_energy_with_fermi_level_at_valence_band_top_eV": null, "formation_energy_with_fermi_level_in_mid_gap_eV": null}, "structure": {"cell": {"a": 9.787, "c": 9.18}, "sites": [["Tm", "18f", 0.0356, 0.2499, 0.6403], ["U", "3a", 0, 0, 0], ["O", "18f", 0.029, 0.2187, 0.3964], ["O", "18f", 0.0331, 0.1976, 0.8851]], "relaxed_in": "r²SCAN", "starting_structure": "a calculated one from the Open Quantum Materials Database"}, "ground_state": {"method": "r²SCAN", "program": "our DFT code", "energy_above_hull_meV_per_atom": 0, "magnetic_order_without_4f_moments": "none"}, "notes_on_the_results": {"notes": ["The band edges are HSE06's, by our DFT code, 3.7 eV apart. Aligned by the mean electrostatic potential, HSE06's valence-band top lies 0.73 eV below r²SCAN's, and its conduction-band bottom 0.88 eV above r²SCAN's, whose gap is 2.11 eV with the supercell's settings. These values leave out spin–orbit coupling, which narrows the ground state's gap by 0.18 eV. The 4f electrons of Tm are held in the core, so any band edge, level or trapping that they would bring is left out. Unless it is said below, a deep level stays put while those edges move, so its depth changes by that edge's shift.", "The defect's levels aren't settled, since at a charge of −1 a run didn't finish or didn't settle.", "The study goes on without counting those runs of the defect, so none of the numbers below is settled. That leaves no calculated state at a charge of −1, though one there may be stable. It may lie far lower, so any formation energy below may be far too high, and any charge beyond those that were calculated is a guess. As the Fermi level rises through the gap, the defect's charge goes from +1 to 0. (+1/0) lies 0.75 eV above the valence-band top and 2.97 eV below the conduction-band bottom: its hole traps itself on a pair of O that were 2.74 Å apart. That comes from the closed shell's own orbital, counted from the band edge, which avoids the self-interaction that spreads such a carrier. This level moves with that edge, so HSE06's shift is no part of its depth. This study doesn't try the perfect crystal, which may trap a hole as deeply by itself.", "At a charge of 0, it has 7 O at 2.27 to 2.65 Å, where Tm had 7 O at 2.17 to 2.73 Å. At a charge of +1 the defect has the trapped hole. It is shared by two O, which close from 2.74 to 2.51 Å and hold 49% and 20% of its orbital.", "Formation energy, not settled: 0.19 eV with the Fermi level in mid-gap (−0.56 eV at the valence-band top and 0.19 eV at the conduction-band bottom), under the conditions of growth that favour the defect most, with chemical potentials, counted from the elements at 0 K, of −7.63 eV for Nd and −8.46 eV for Tm, in equilibrium with solid Nd₆UO₁₂ (structure by analogy). Where the energy is below zero, the defect would form until it had moved the Fermi level.", "At a charge of +1 the defect can capture an electron from the conduction-band bottom, which frees 2.97 eV. Its luminescence isn't settled, since its levels aren't, so these numbers are only for information. The atoms then move, by 3.7 amu^½ Å in mass-weighted distance, and give 1.13 eV to phonons, so the emission peaks at 1.84 eV. Of that relaxation, 0.29 eV is the correction for the cell's size, mostly for the ions' polarisation beyond it. The motion and its forces are only those within the cell. By the forces that set off that motion, the phonons' mean energy is 47 meV, and so the Huang–Rhys factor is 24. That makes the band 0.54 eV wide at half its height in the cold, and 0.64 eV at 300 K. The two states' parabolas cross 0.75 eV up, which is the classical barrier to capture without light. Any error in HSE06's gap passes into these energies.", "At a charge of −1 at least one starting structure didn't settle, or rearranged the whole cell, and is left out. The 4f electrons of Nd are held in the core, so any band edge, level or trapping that they would bring is left out. Much of the conduction-band bottom lies on U, whose 5f levels r²SCAN misplaces, so the defect's levels are less sure than usual.", "The remaining notes are on the crystal's structure and ground state.", "The ground state's band edges weren't searched for again with spin–orbit coupling, so its gap with that may be too wide."]}, "run_times": {"this_property": ["Our DFT code, r²SCAN single point (19 atoms, 54 k-points): 11 s on 4 vCPUs (AMD EPYC).", "Our DFT code, HSE06 single point with band energies (19 atoms, 54 k-points, bands at 1 k-point): 93 s on 16 vCPUs (AMD EPYC).", "Our DFT code, r²SCAN single point with band energies (19 atoms, 100 k-points, bands at 4 k-points): 16 s on 4 vCPUs (AMD EPYC).", "Our DFT code, r²SCAN DFPT Γ-point phonons, permittivity and Born charges with their ground state (19 atoms, 81 k-points, 200-point k-mesh for the field's response in a reduced basis): 10 min on 16 vCPUs (AMD EPYC).", "pydefect, finite-size charge corrections, 21 runs: 2 to 5 s each on 4 vCPUs, summing to 53 s.", "Its runs, timed or not, include those on the perfect crystal, and any on an element, but not those behind its hull of competing phases."]}}